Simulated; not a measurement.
{"formula": "PdAu5", "space_group": "Cmmm", "property": "relaxed structure and formation energy", "method": {"name": "r²SCAN", "program": "dft", "known_error": "On alloys and other crystals with few anions or none in our tests, it missed measured formation enthalpies by 0.05 eV per atom and volumes by 1.5% on average. Its competing phases and elements may have used any of our builds. Put on one zero, their energies agreed within 0.13 meV per atom in nine of ten, but about one magnetic run in fifty ended in another state."}, "notes": ["A learned potential took the relaxation's first steps, and DFT finished it. No distortion of lower symmetry was looked for, except any that an order of spins or orbitals brings, so the crystal may be unstable against one.", "The values with spin–orbit coupling rest on a further run, with no atom moved. All the others leave it out.", "The hull is built from a list of measured and predicted phases of these elements, in the same method. Most of those were relaxed by a learned potential and then loosely by DFT, which in a few left the potential's cell as it was.", "In our tests the cohesive energies of 22 transition metals missed by 0.4 eV per atom on average, and a compound carries its elements' errors in proportion.", "The states at the Fermi level are averaged over about 0.1 eV.", "A label such as Au1 counts that element's sites, in the structure's order.", "The formation energy is relative to fcc Pd (ferromagnetic in r²SCAN, unlike the real metal; the moments lower that metal by about 10 meV per Pd atom) and fcc Au.", "Our list of phases has no other structure of this formula, so none was compared."], "values": {"formation_energy_eV_per_atom": -0.065, "energy_above_hull_meV_per_atom": 0, "cohesive_energy_eV_per_atom": 3.6, "band_gap_eV": 0.0, "states_at_fermi_level_per_eV_per_atom": 0.29, "unenhanced_sommerfeld_coefficient_mJ_per_K2_per_mol_of_atoms": 0.68, "density_g_per_cm3": 17.71, "volume_Å3_per_atom": 17.06, "magnetic_order": "none", "formation_energy_with_spin_orbit_eV_per_atom": -0.07, "band_gap_with_spin_orbit_eV": 0.0, "states_at_fermi_level_with_spin_orbit_per_eV_per_atom": 0.3, "dimensions_of_bonding": 3, "is_polar": false, "nearest_neighbours_Å": {"Au–Au": 2.86, "Pd–Au": 2.86}, "neighbours": {"Pd": "12 Au (4 at 2.86, 4 at 2.87 and 4 at 2.91 Å) [cuboctahedron]", "Au1": "8 Au at 2.86 Å and 4 Pd at 2.91 Å [cuboctahedron]", "Au2": "10 Au (2 at 2.86, 2 at 2.90 and 6 at 2.91 Å) and 2 Pd at 2.87 Å [cuboctahedron]", "Au3": "2 Pd at 2.86 Å and 10 Au (2 at 2.86 and 8 at 2.91 Å) [cuboctahedron]"}, "lowest_mixture_of_other_formulas": [{"formula": "PdAu8", "space_group": "I4/mmm", "share_of_atoms": 0.6, "formation_energy_eV_per_atom": -0.044, "structure_is_from": "OQMD"}, {"formula": "PdAu3", "space_group": "I4/mmm", "share_of_atoms": 0.4, "formation_energy_eV_per_atom": -0.092, "structure_is_from": "the Materials Project"}], "energy_above_that_mixture_meV_per_atom": -3}, "structure": {"cell": {"a": 4.127, "b": 12.045, "c": 4.118}, "sites": [["Pd", "2a", 0, 0, 0], ["Au", "2c", 0.5, 0, 0.5], ["Au", "4i", 0, 0.3349, 0], ["Au", "4j", 0, 0.1646, 0.5]], "relaxed_in": "r²SCAN", "before_relaxation": {"source": "a calculated one from the Alexandria database", "space_group": "Cmmm", "cell": {"a": 4.182, "b": 12.538, "c": 4.01}, "sites": [["Pd", "2a", 0, 0, 0], ["Au", "2c", 0.5, 0, 0.5], ["Au", "4i", 0, 0.3351, 0], ["Au", "4j", 0, 0.1646, 0.5]]}}, "notes_on_the_results": {"notes": ["The relaxed crystal is itself among the listed phases, one from Alexandria.", "No lower state came from starting with parallel spins."]}, "run_times": {"relaxation_and_ground_state": ["The learned potential PET-MAD, first guess at the structure, which DFT may not use (6 atoms): 24 s on 4 vCPUs (AMD EPYC).", "r²SCAN single point, 4 runs (6 atoms): from 6 s (120 k-points, spin-polarised) to 31 s (864 k-points) on 4 vCPUs, summing to 54 s.", "r²SCAN single point (6 atoms, 288 k-points, spin-polarised, light settings): 3 s on one H100 GPU.", "r²SCAN relaxation, 2 runs (6 atoms, 6 steps): 20 s (378 k-points) and 20 s (864 k-points) on 4 vCPUs.", "r²SCAN single point with band energies (6 atoms, 480 k-points, bands at 358 k-points): 10 s on 4 vCPUs (AMD EPYC 9R45).", "r²SCAN single point with density of states (6 atoms, 192 k-points, 1,536-point k-mesh for the density of states): 14 s on 4 vCPUs (Intel Xeon 6975P-C).", "r²SCAN+SOC single point with density of states (6 atoms, 192 k-points, 1,536-point k-mesh for the density of states): 3 s on one H100 GPU.", "Together these used 9.5 vCPU-minutes and 6 s of an H100."]}}